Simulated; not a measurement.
{"material": "P6₃/m Si₃N₄(10-10) on P4/mmm TiAl(101)", "what": "A dielectric film's permittivity, and the inverse capacitance of its ideal interface, calculated in r²SCAN+rVV10", "check_against_measurements": "The interface capacitance from this method failed its check against measurements, so it is only an ideal, abrupt interface's and shouldn't be taken for a real device's. On six measured capacitors it did worse than guessing, being about 60 m²/F too low for two of amorphous Al₂O₃, for which sapphire stood in, and from 7 too low to 9 too high for the others. The permittivities were far better than guessing, but also missed the bars that were set beforehand: the static one through a few crystals with soft modes, and the electronic one narrowly.", "cell": {"method": "Both lattices are from r²SCAN+rVV10 in VASP, and the electrode is strained to fit the film. This is the pair's smallest fit, whose faces needn't be those that would grow. The learned potential PET-MAD, with D3's dispersion, relaxed 32 placings and chose the endings and how the two lie. r²SCAN+rVV10 in our DFT code then relaxed the stack to 0.01 eV/Å, within any symmetry that it nearly had, and with the electrode's last 3 Å held where that potential left it. The DFT runs have no spin. It wasn't searched for unstable modes, and nothing tests whether the two would react.", "film": {"bulk_lattice_lengths_A": [7.597, 7.597, 2.903], "atoms": 112, "thickness_between_outer_atoms_A": 24.6, "plane_at_the_interface_before_relaxing": "3 N and 2 Si"}, "electrode": {"bulk_lattice_lengths_A": [2.806, 2.806, 4.061], "atoms": 30, "thickness_between_outer_atoms_A": 9.6, "plane_at_the_interface_before_relaxing": "3 Ti and 3 Al", "strain_in_the_plane": "+3.4% and +2.6%"}, "shortest_distance_across": "1.92 Å, from the electrode's Al to the film's N"}, "with_frozen_ions": {"method": "r²SCAN+rVV10, with electrons and then holes drawn in by a charged sheet over the film. The ions are frozen.", "program": "our DFT code", "no_value": "The gate changed the filling of the film's own levels by more than our limit, which is 2% of the added carriers, with both electrons and holes. That says nothing of a real stack's leakage, since this functional's gaps are too narrow and the levels may belong to the film's cut faces."}, "bulk_crystal": {"method": "The dielectric response of the film's bulk crystal in r²SCAN+rVV10, along the film's normal, at 0 K and in a fixed cell", "program": "our DFT code", "known_error": "Against measurements, the electronic value was 5% too high on average (41 crystals). The static one was a median of 5% off (43), but up to 60% too high where a mode is soft, and over three times too high in rutile.", "pressure_at_this_lattice_GPa": 0.1, "static_permittivity": 7.77, "electronic_permittivity": 4.01}, "structure": {"about": "As relaxed above. The first 112 atoms are the film's.", "cell_in_the_plane_A": [[2.903, 0.0], [0.0, 15.194]], "symbols": "Si N N N Si Si N N Si Si N N N Si Si N N N Si Si N N Si Si N N N Si Si N N N Si Si N N Si Si N N N Si Si N N N Si Si N N Si Si N N N Si Si N N N Si Si N N Si Si N N N Si Si N N N Si Si N N Si Si N N N Si Si N N N Si Si N N Si Si N N N Si Si N N N Si Si N N Si Si N N N Si Ti Al Ti Al Ti Al Ti Al Ti Al Ti Al Ti Al Ti Al Ti Al Ti Al Ti Al Ti Al Ti Al Ti Al Ti Al", "positions_A": "0.80 3.20 41.11; 2.25 7.25 41.47; 2.25 2.51 41.59; 0.80 4.84 40.89; 2.25 5.84 40.67; 2.25 1.00 40.60; 0.80 1.54 39.63; 2.25 6.19 38.95; 0.80 6.26 38.05; 0.80 1.67 37.84; 2.25 2.52 37.40; 0.80 4.88 37.01; 0.80 0.11 37.10; 2.25 4.06 36.58; 0.80 7.48 35.38; 2.25 3.85 34.87; 2.25 6.66 34.89; 0.80 1.45 34.65; 2.25 2.27 34.19; 2.25 5.26 33.86; 0.80 5.29 32.90; 2.25 2.46 32.47; 0.80 2.50 31.53; 0.80 5.47 31.18; 2.25 6.30 30.72; 0.80 1.10 30.51; 0.80 3.88 30.50; 2.25 0.29 30.02; 0.80 3.66 28.78; 2.25 7.67 28.29; 2.25 2.86 28.28; 0.80 5.24 28.07; 2.25 6.08 27.62; 2.25 1.46 27.26; 0.80 1.49 26.31; 2.26 6.26 25.89; 0.81 6.29 24.94; 0.80 1.67 24.58; 2.25 2.51 24.13; 0.81 4.90 23.91; 0.79 0.07 23.92; 2.26 4.09 23.41; 0.83 7.45 22.18; 2.26 3.88 21.70; 2.28 6.65 21.65; 0.78 1.45 21.54; 2.23 2.27 21.07; 2.29 5.24 20.62; 0.85 5.25 19.66; 2.21 2.40 19.35; 0.75 2.40 18.39; 0.90 5.21 17.91; 2.36 6.03 17.37; 0.64 0.88 17.53; 0.92 3.65 17.27; 2.08 0.11 16.95; 0.80 10.79 41.11; 2.25 14.85 41.47; 2.25 10.11 41.59; 0.80 12.44 40.89; 2.25 13.44 40.67; 2.25 8.60 40.60; 0.80 9.13 39.63; 2.25 13.78 38.95; 0.80 13.85 38.05; 0.80 9.27 37.85; 2.25 10.12 37.40; 0.80 12.48 37.01; 0.80 7.71 37.10; 2.25 11.66 36.57; 0.80 15.07 35.38; 2.25 11.45 34.86; 2.25 14.25 34.89; 0.80 9.04 34.65; 2.25 9.87 34.19; 2.25 12.85 33.85; 0.80 12.89 32.90; 2.25 10.05 32.47; 0.80 10.09 31.52; 0.80 13.06 31.17; 2.25 13.90 30.72; 0.80 8.69 30.50; 0.80 11.47 30.49; 2.25 7.88 30.00; 0.80 11.26 28.78; 2.25 15.27 28.30; 2.25 10.45 28.27; 0.80 12.85 28.08; 2.25 13.68 27.64; 2.25 9.05 27.25; 0.80 9.07 26.30; 2.24 13.88 25.92; 0.79 13.90 24.97; 0.80 9.25 24.58; 2.25 10.09 24.14; 0.79 12.49 23.97; 0.81 7.66 23.90; 2.24 11.70 23.47; 0.77 15.05 22.20; 2.24 11.50 21.76; 2.22 14.25 21.69; 0.82 9.06 21.53; 2.27 9.90 21.11; 2.21 12.84 20.67; 0.75 12.86 19.70; 2.29 10.17 19.41; 0.84 10.01 18.49; 0.72 12.79 17.97; 2.15 13.60 17.43; 0.85 8.39 17.90; 0.84 11.22 17.24; 2.31 7.79 17.12; 0.01 7.48 6.11; 1.46 9.99 6.00; 0.01 10.92 8.34; 1.47 8.38 8.32; 0.04 9.31 10.59; 1.41 6.76 10.56; 2.79 7.66 12.74; 1.45 10.24 12.94; 2.46 11.00 15.56; 1.16 8.58 14.98; 0.01 2.42 6.11; 1.46 4.93 6.00; 0.01 5.85 8.34; 1.47 3.32 8.32; -0.06 4.27 10.64; 1.43 1.73 10.64; 2.76 2.74 13.08; 1.29 5.19 12.90; 2.56 6.21 15.08; 1.29 3.57 15.39; 0.01 12.55 6.11; 1.46 15.05 6.00; 0.01 0.79 8.34; 1.47 13.45 8.32; 0.09 14.32 10.57; 1.54 11.83 10.66; 0.26 12.77 13.03; 1.69 0.08 12.77; 0.45 0.91 14.97; 1.80 13.73 15.05"}, "run_times": ["structure search with the learned potential PET-MAD and D3 (142 atoms): 551 s on 16 vCPUs (AMD EPYC).", "r²SCAN+rVV10 relaxation of the stack in our DFT code (142 atoms): 677 s on 16 vCPUs (AMD EPYC).", "r²SCAN+rVV10 gating of the stack with frozen ions in our DFT code, 2 runs (142 atoms): 507 to 536 s each on 16 vCPUs (AMD EPYC).", "r²SCAN+rVV10 dielectric response of the bulk crystal in our DFT code (14 atoms): 41 s on 16 vCPUs (AMD EPYC)."]}